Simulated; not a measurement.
{"formula": "La3Au4Ga4", "space_group": "Immm", "property": "orbital make-up of the electronic states", "method": {"name": "r²SCAN, with Löwdin's projections of the states", "program": "our DFT code", "known_error": "In our tests on 61 crystals, our DFT code and VASP agreed within 0.05 eV on a centre and 1 point on a share nine times in ten, but another choice of orbitals often changes a share by 10 to 60% of itself, and typically moves a centre by 0.1 eV, or by 0.3 for an early metal's d and 0.7 for a metal's p."}, "notes": ["Our DFT code projects the states on free atoms' orbitals, made orthogonal by Löwdin's method, and our own script averages over energy, so counts and shares are approximate.", "A shell's centre is the mean energy of the middle 80% of its filled states, over all its element's atoms, and its marks are the means around their 10% and 90% points. Its count includes its share of the bonds, so a formally empty shell has one too.", "Energies are from the Fermi level, and states are counted down to −12 eV, or −17 for La 5d, Ga 4s and Ga 4p. A shell may have gaps between its marks, so its centre is a mean and needn't be a level. Weight in a distant band can pull a mark far out, and the centre too.", "Densities of states are of both spins, and are converged to about 5%, except beside narrow peaks and in dips. Those at the Fermi level are averaged over about 0.1 eV, so beside a steep edge they take in its tail.", "The rest of the states lies in shells that aren't named, such as most elements' outer s, or in no orbital, as between the atoms. Most metals' empty p shells aren't projected on, so their neighbours' counts and shares take in part of that weight.", "The d shell of La is wide enough to take in part of the neighbours' states, so its weight in the filled states and at the Fermi level can be too high.", "The f shell of La is empty in the free atom, so its count is mixed in from other states, and its weight in the filled states and at the Fermi level depends much on the projection.", "These states are calculated without spin–orbit coupling, which would split Au 5d."], "structure": {"cell": {"a": 4.205, "b": 4.44, "c": 26.925}, "sites": [["La", "2a", 0, 0, 0], ["La", "4j", 0.5, 0, 0.35], ["Au", "4i", 0, 0, 0.4482], ["Au", "4j", 0.5, 0, 0.1944], ["Ga", "4i", 0, 0, 0.2516], ["Ga", "4j", 0.5, 0, 0.0991]], "relaxed_in": "r²SCAN", "starting_structure": "a calculated one from the Alexandria database"}, "values": {"filled_shells": {"La 5d": {"electrons_per_atom": 2.0, "centre_eV": -2.46, "lower_mark_eV": -6.7, "upper_mark_eV": -0.3}, "La 4f": {"electrons_per_atom": 0.2, "centre_eV": -1.79, "lower_mark_eV": -5.4, "upper_mark_eV": -0.1}, "Au 5d": {"electrons_per_atom": 9.5, "centre_eV": -5.14, "lower_mark_eV": -6.2, "upper_mark_eV": -3.9}, "Ga 4s": {"electrons_per_atom": 1.3, "centre_eV": -6.36, "lower_mark_eV": -8.9, "upper_mark_eV": -2.0}, "Ga 4p": {"electrons_per_atom": 2.3, "centre_eV": -2.67, "lower_mark_eV": -6.5, "upper_mark_eV": -0.3}}, "states_at_the_fermi_level_per_eV_per_atom": 0.63, "mean_states_per_eV_per_atom_in_ranges_from_the_fermi_level": {"−1.5 to 0 eV": 0.56, "−0.3 to 0 eV": 0.59, "0 to 0.3 eV": 0.66, "0 to 1.5 eV": 0.54}, "shares_at_the_fermi_level_percent": {"La 5d": 40, "Ga 4p": 37, "Au 5d": 6, "La 4f": 6, "Ga 4s": 2, "the rest": 10}, "states_at_the_fermi_level_per_eV_per_atom_of_its_element": {"La 5d": 0.91, "La 4f": 0.13, "Au 5d": 0.1, "Ga 4s": 0.032, "Ga 4p": 0.63}}, "ground_state": {"method": "r²SCAN", "program": "our DFT code", "energy_above_hull_meV_per_atom": 32, "magnetic_order": "none"}, "repeats": [{"of": "the analysis of the shells", "report": ["Our own script projected VASP's r²SCAN states of our DFT code's structure on free atoms' orbitals, made orthogonal by Löwdin's method, so counts and shares are approximate.", "Filled states per atom, of the shells that this analysis covers, with their centre, and in brackets their mean energies around the 10% and the 90% mark: La 5d, 2.0 electrons at −2.45 eV (−6.64 to −0.25); La 4f, 0.2 electrons at −1.84 eV (−5.51 to −0.15); Au 5d, 9.5 electrons at −5.17 eV (−6.18 to −3.97); Ga 4s, 1.2 electrons at −6.34 eV (−8.87 to −1.96); Ga 4p, 2.3 electrons at −2.67 eV (−6.57 to −0.34).", "Energies are from the Fermi level, and states are counted down to −12 eV, or −17 for La 5d, Ga 4s and Ga 4p. A shell may have gaps between its marks, and a little weight in a distant band can pull either one far out. The d shell of La is wide enough to take in part of its neighbours' states, so its count can be too high. The f shell of La is empty in the free atom, so what is counted in it is mixed in from other states, and depends much on the projection."]}, {"of": "the analysis of the Fermi level", "report": ["Our own script projected VASP's r²SCAN states of our DFT code's structure on free atoms' orbitals, made orthogonal by Löwdin's method, so counts and shares are approximate.", "States at the Fermi level, per eV and per atom of each element: La 5d 0.870, La 4f 0.127, Au 5d 0.096, Ga 4s 0.030 and Ga 4p 0.596. So the states there are 40% La 5d, 6% La 4f, 6% Au 5d, 2% Ga 4s, 37% Ga 4p and 10% in other orbitals. The d shell of La is wide enough to take in part of its neighbours' states, so its share can be too high. The f shell of La is empty in the free atom, so its share depends much on the projection.", "All the states, of both spins, per eV and atom: 0.591 at the Fermi level. Below it they average 0.593 over 0.3 eV and 0.560 over 1.5 eV, and above it 0.660 and 0.544.", "Within 1.5 eV of the Fermi level, and averaged over about 0.1 eV, that density is highest (0.69) at +0.25 eV. It is lowest (0.36) at the lower end of that range."]}], "notes_on_the_results": {"notes": ["Within 1.5 eV of the Fermi level the density of states, per eV and atom and averaged over about 0.1 eV, is highest (0.69) at +0.25 eV. Within 1.5 eV of the Fermi level it is lowest (0.36) at the lower end of that range."]}, "run_times": {"this_property": ["Our DFT code, r²SCAN single point with density of states (11 atoms, 9×9×9 k-mesh, 16×16×16 k-mesh for the density of states): 91 s on 16 vCPUs (AMD EPYC)."]}}